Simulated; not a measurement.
{"formula": "Na3AuGe4", "space_group": "Pmmn", "property": "plasma frequency and Fermi velocity", "method": {"name": "r²SCAN", "program": "The DFT code and BoltzTraP2 26.3.1", "known_error": "In our tests on 28 metals, its plasma frequencies missed the measured ones by 13% in the median and were mostly too high, most of all in the magnets Fe and FeSn, at 1.7 and 2.6 times the measured."}, "notes": ["The sums over the Fermi surface are at 300 K, without spin–orbit coupling. The plasma frequency is Drude's, unscreened. All electrons are taken to have one mean free path λ, which isn't calculated. Correlations that make electrons heavier are left out."], "caution": "Some of these results are doubtful; see the notes after them.", "values": {"plasma_frequency_eV": 1.86, "rms_fermi_velocity_1e5_m_per_s": 7.27, "resistivity_times_mean_free_path_1e-16_ohm_m2": 139, "lowest_plasma_frequency_eV": 0.57, "highest_plasma_frequency_eV": 3.08, "resistivity_times_mean_free_path_along_best_axis_1e-16_ohm_m2": 62.4, "resistivity_times_mean_free_path_along_worst_axis_1e-16_ohm_m2": 410}, "structure": {"origin_choice": 2, "cell": {"a": 5.695, "b": 11.044, "c": 6.003}, "sites": [["Na", "2a", 0.25, 0.25, 0.0487], ["Na", "4e", 0.25, 0.0007, 0.6798], ["Au", "2b", 0.25, 0.75, 0.8168], ["Ge", "4e", 0.25, 0.6273, 0.188], ["Ge", "4f", 0.489, 0.25, 0.5417]], "relaxed_in": "r²SCAN", "starting_structure": "a calculated one from the Alexandria database"}, "ground_state": {"method": "r²SCAN", "program": "dft", "energy_above_hull_meV_per_atom": 19, "magnetic_order": "none"}, "notes_on_the_results": {"notes": ["The plasma frequency is 3.08 eV along a, 0.76 along c and 0.57 along b, with a root mean square of 1.86. On their own k-mesh, these sums have 0.059 states per eV and atom at the Fermi level.", "The resistivity times λ is 62.4 × 10⁻¹⁶ Ω m² along a, 328 along c and 410 along b, with a harmonic mean of 139.", "These figures aren't quite converged: between the two densest k-meshes that were used, the lowest, the middle and the highest plasma frequency differ by 0.00, 0.02 and 0.14 eV, and their root mean square by 4%.", "A check of the slopes at some points suggests that the interpolation makes the plasma frequency about 5% too high.", "Its free electrons move almost only along one direction. Such a metal often opens a gap by a Peierls distortion, which needs a larger cell or less symmetry than the relaxation allows.", "The remaining notes are on the crystal's structure and ground state.", "Another structure of this formula, one built by analogy with a form of K₃AuGe₄, in space group Pmmn too, with much the same sites but 3% larger in volume, lies 5 meV per atom below the crystal."]}, "run_times": {"this_property": ["r²SCAN single point with band energies, 23 runs (16 atoms, 144 k-points): from 22 s (bands at 50 k-points) to 3.6 min (bands at 1,618 k-points) on 16 vCPUs (Intel Xeon), summing to 37 min.", "BoltzTraP2, band interpolation and Boltzmann transport, 5 runs (16 atoms, 5 bands): from 3 s (50 irreducible k-points) to 16 s (1,716 irreducible k-points) on 4 vCPUs (Intel Xeon), summing to 33 s.", "BoltzTraP2, band interpolation and Boltzmann transport, 2 runs (16 atoms, 5 bands): 46 s (4,743 irreducible k-points) and 13 min (12,949 irreducible k-points) on 32 vCPUs (AMD EPYC).", "Together these used 17 vCPU-hours."]}}